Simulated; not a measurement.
{"formula": "LaMnSi2", "space_group": "Pnma", "property": "magnetic ordering temperature, exchange couplings and magnons", "method": {"name": "r²SCAN linear response, with a classical Monte Carlo", "program": "The DFT code and UppASD 6.0.2"}, "notes": ["These values belong to the calculated collinear order, which may well not be the real one, and another order would have others.", "The spins are turned slightly, with all the electrons free to relax, and the energy is mapped on E = −Σ J e·e over pairs of unit vectors, so a positive J favours parallel spins.", "The model leaves out anisotropy, which can hold a collinear order against a small gain.", "The Curie–Weiss temperature is much rougher than an ordering temperature, and can have the wrong sign where couplings compete.", "A coupling's neighbours are the number of such pairs that an atom of its first site has, on average.", "The remaining notes are on the crystal's structure and ground state.", "r²SCAN can give a metal moments that are too large, or that the real one lacks, and can choose the wrong order."], "caution": "Some of these results are doubtful; see the notes after them.", "values": {"neel_temperature_K": null, "mean_field_temperature_K": null, "curie_weiss_temperature_K": -98, "model_keeps_the_order": false, "magnon_bandwidth_meV": null, "mean_spins_with_what_they_induce_μB": {"Mn": 3.41}, "chief_couplings": [{"pair": "Mn–Mn", "distance_Å": 2.95, "neighbours": 2, "spins": "parallel", "J_meV": -20.5}, {"pair": "Mn–Mn", "distance_Å": 3.97, "neighbours": 2, "spins": "parallel", "J_meV": 31.7}, {"pair": "Mn–Mn", "distance_Å": 4.86, "neighbours": 2, "spins": "opposed", "J_meV": -12.8}, {"pair": "Mn–Mn", "distance_Å": 6.28, "neighbours": 4, "spins": "opposed", "J_meV": 5.7}, {"pair": "Mn–Mn", "distance_Å": 6.73, "neighbours": 4, "spins": "opposed", "J_meV": -4.8}, {"pair": "Mn–Mn", "distance_Å": 6.79, "neighbours": 4, "spins": "opposed", "J_meV": -3.3}, {"pair": "Mn–Mn", "distance_Å": 7.55, "neighbours": 2, "spins": "parallel", "J_meV": -5.9}]}, "measured": ["Measured on LaMnSi2 (TbFeSi2 type, Cmcm): Curie-Weiss temperature 395 K."], "structure": {"cell": {"a": 7.554, "b": 3.971, "c": 10.485}, "sites": [["La", "4c", 0.1365, 0.25, 0.1286], ["Mn", "4c", 0.4966, 0.25, 0.896], ["Si", "4c", 0.1759, 0.25, 0.8167], ["Si", "4c", 0.2119, 0.25, 0.4299]], "relaxed_in": "r²SCAN", "starting_structure": "a calculated one from the Alexandria database"}, "ground_state": {"method": "r²SCAN", "program": "dft", "energy_above_hull_meV_per_atom": 28, "magnetic_order": "antiferromagnetic"}, "notes_on_the_results": {"notes": ["In this calculation it is a metal.", "All of one atom's couplings add up to: Mn +87.9 meV. In such a sum each counts as positive where it favours this order. The model fades them out between 12 and 24 Å, and each sum is of the faded ones, though the chief couplings are given whole. Couplings that aren't listed change these sums markedly. In the model, parallel spins lie 57 meV per spin above this order, with the structure held.", "Cooled in UppASD, the model ends in a spiral or canted state, 25 meV per spin below this order. That gain is 36.2% of the cooled state's energy. In that state the Mn–Mn pairs at 2.95 Å that are parallel in this order have a mean cosine of −1.00, and the Mn–Mn pairs at 4.86 Å that are opposed in this order have a mean cosine of +0.31.", "In a classical Monte Carlo (UppASD) the cooled state orders at 304 K, against 532 K in mean field. Since that state isn't the collinear order that was calculated, neither of its temperatures is given as a value. Couplings from small turns may not hold so far from the calculated order, so they suggest only that turning some spins would lower it.", "The response is on a k-mesh of 455 points, with a smearing of 0.1 eV.", "A metal's distant couplings converge slowly. In our test on 142 metals of up to 16 atoms, by the force theorem, a k-mesh 1.5 times as fine, with the couplings faded out by 36 Å, changed the mean-field temperature by a median 1%. It changed those stiffnesses and magnon speeds that we would give as values by a median 3%, and one in ten by over 14%, and it reversed the order's stability against small turns in 9 of the metals.", "The remaining notes are on the crystal's structure and ground state.", "Another structure of this formula, a measured one (COD 1518117) in space group Cmcm, lies 26 meV per atom below the crystal."]}, "run_times": {"this_property": ["r²SCAN single point (16 atoms, 48 k-points, spin-polarised, light settings): 31 s on 4 vCPUs (Intel Xeon).", "r²SCAN single point with exchange couplings (16 atoms, 455 k-points, spin-polarised): 23 min on 16 vCPUs (Intel Xeon).", "UppASD, classical Heisenberg Monte Carlo temperature scan with the model's ground state (4 spins and 1,436 couplings per cell, supercells of some thousands of spins): 9.4 min on 2 vCPUs (AMD EPYC).", "Together these used 6.5 vCPU-hours."]}}